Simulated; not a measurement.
{"formula": "BaAg2HfF8", "space_group": "P2/m", "property": "dielectric response", "method": {"name": "r²SCAN perturbation theory, at 0 K", "program": "dft"}, "notes": ["The indices and the reflectance, at normal incidence, hold well below the gap and above the vibrations, and the polarisability is by Clausius and Mossotti's relation. A single permittivity is a mean over directions, and the single index and the reflectance follow from the mean electronic permittivity. The principal indices are listed lowest first, and the birefringence is their spread.", "Tensors have x along a and y in the plane of a and b, and a Born tensor is that of the atom at its site's listed position, with a row for each direction of the field. An element's sites are numbered in the structure's order.", "The listed frequencies are harmonic, at Γ and transverse, with each degenerate set given once, and a negative one is imaginary. Stability away from Γ wasn't calculated.", "The values leave out spin–orbit coupling.", "The remaining notes are on the crystal's structure and ground state.", "r²SCAN puts Cu's and Ag's filled d levels too high, so such a compound's gap is typically 1 to 2 eV too narrow, and can close."], "caution": "Some of these results are doubtful; see the notes after them.", "structure": {"cell": {"a": 4.454, "b": 7.858, "c": 5.586, "beta": 95.83}, "sites": [["Ag", "2i", 0, 0.2472, 0], ["Ba", "1g", 0.5, 0, 0.5], ["Hf", "1h", 0.5, 0.5, 0.5], ["F", "2m", -0.0207, 0, 0.2459], ["F", "2n", 0.1121, 0.5, 0.2834], ["F", "4o", 0.3922, 0.3061, 0.7121]], "relaxed_in": "r²SCAN", "starting_structure": "a calculated one from the Alexandria database"}, "values": {"static_permittivity": null, "electronic_permittivity": 2.5, "ionic_permittivity": null, "refractive_index": 1.58, "principal_refractive_indices": [1.564, 1.586, 1.595], "birefringence": 0.032, "reflectance_below_the_gap": 0.051, "electronic_polarisability_Å3_per_formula_unit": 15.5, "static_permittivity_tensor": null, "electronic_permittivity_tensor": [[2.47, 0, 0.03], [0, 2.55, 0], [0.03, 0, 2.49]], "born_charges_e": [{"site": "Ag", "mean": 1.34, "tensor": [[1.08, 0, -0.18], [0, 1.54, 0], [-0.24, 0, 1.41]]}, {"site": "Ba", "mean": 2.68, "tensor": [[3.03, 0, 0.06], [0, 2.69, 0], [0.09, 0, 2.32]]}, {"site": "Hf", "mean": 4.74, "tensor": [[4.58, 0, 0.25], [0, 4.93, 0], [0.45, 0, 4.72]]}, {"site": "F1", "mean": -1.27, "tensor": [[-1.33, 0, 0], [0, -1.25, 0], [0.03, 0, -1.23]]}, {"site": "F2", "mean": -1.25, "tensor": [[-1.5, 0, -0.59], [0, -0.93, 0], [-0.56, 0, -1.32]]}, {"site": "F3", "mean": -1.27, "tensor": [[-1.03, -0.2, 0.31], [-0.21, -1.58, 0.43], [0.25, 0.45, -1.19]]}], "infrared_active_frequencies_cm-1": [-70, 42, 60, 70, 78, 107, 130, 148, 161, 184, 205, 215, 218, 243, 267, 416, 461, 477], "permittivity_that_each_adds": null, "other_optical_frequencies_cm-1": [44, 70, 98, 103, 119, 161, 197, 204, 227, 277, 286, 333, 460, 473, 574], "highest_polar_longitudinal_frequency_cm-1": 532}, "ground_state": {"method": "r²SCAN", "program": "dft", "energy_above_hull_meV_per_atom": 97, "magnetic_order": "none"}, "notes_on_the_results": {"notes": ["The static permittivity is too unsure to count as a result. A vibration at Γ is imaginary, at 70i cm⁻¹, so in r²SCAN the crystal would distort, unless zero-point motion or heat holds it. The ions' response holds only at a minimum. Moving the atoms along the vibration at 70i cm⁻¹ would lower the space group to Pm. From the electrons and the real vibrations alone, the static permittivity would be 7.48 along b, and from 7.00 to 11.8 in the plane of a and c, with a mean of 8.77. That leaves out a polar vibration that came out imaginary or at zero, so a real crystal's value may be far higher for a field along that vibration's dipole.", "The lowest optical vibration's kinetic energy is 79% F and 19% Hf, and the highest one's 100% F.", "By site, the lowest vibration's kinetic energy is 59% F2, 20% F3 and 19% Hf.", "The structure's symmetry forbids piezoelectricity."], "on_the_method": {"known_error": "In our tests against measurements, in r²SCAN, electronic permittivities under 5, in transition metals' compounds, were typically 10% off (4 crystals)."}}, "run_times": {"this_property": ["r²SCAN DFPT Γ-point phonons, permittivity and Born charges with their ground state (12 atoms, 84 k-points, further k-points of its own for the field's response): 75 s on 16 vCPUs (Intel Xeon)."]}}